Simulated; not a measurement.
{"formula": "Ba2TiO4", "space_group": "I4/mmm", "property": "infrared spectrum", "method": {"name": "r²SCAN, from the harmonic vibrations at Γ and the Born charges", "program": "dft", "known_error": "In our tests of r²SCAN on 200 measured infrared and Raman lines of 41 crystals, half of the frequencies were within 1.6% and nine in ten within 7%, soft ones worst, but no intensity was compared with a measurement."}, "notes": ["By symmetry, the optical modes are 2A1g + 2Eg, seen in Raman spectra alone; 3A2u + 4Eu, seen in infrared spectra alone; and B2u, seen in neither.", "Only a few kinds of bond are examined in naming a mode's motion, so it may also stretch others.", "The lines are at their harmonic, transverse frequencies, and a negative one is imaginary. Stability away from Γ wasn't calculated. Intensities are areas, averaged over directions and for a mole of the formula as it's written. A relative one has the largest as 100, and is null where symmetry forbids the line. Brackets give the direction of the field that is absorbed. Only the main shares of the kinetic energy are given.", "The remaining notes are on the crystal's structure and ground state.", "The gap in r²SCAN is typically 20 to 30% too narrow, by our tests."], "caution": "Some of these results are doubtful; see the notes after them.", "values": {"infrared_active_lines": 7, "strongest_line_cm-1": null, "as_calculated_for_the_unstable_structure": {"strongest_line_cm-1": null, "its_intensity_km_per_mol": null, "total_intensity_km_per_mol": 9795, "highest_polar_longitudinal_frequency_cm-1": 624, "lines": [{"frequency_cm-1": -126, "symmetry": "Eu (⊥ c)", "relative_intensity": 100, "raman_active": false, "kinetic_energy": "O 51%, Ti 49%", "motion": "stretches Ti–O"}, {"frequency_cm-1": 99, "symmetry": "Eg", "relative_intensity": null, "raman_active": true, "kinetic_energy": "Ba 100%"}, {"frequency_cm-1": 153, "symmetry": "A1g", "relative_intensity": null, "raman_active": true, "kinetic_energy": "Ba 99%"}, {"frequency_cm-1": 165, "symmetry": "Eu (⊥ c)", "relative_intensity": 6, "raman_active": false, "kinetic_energy": "O 36%, Ti 35%, Ba 28%"}, {"frequency_cm-1": 183, "symmetry": "A2u (∥ c)", "relative_intensity": 8, "raman_active": false, "kinetic_energy": "O 48%, Ba 29%, Ti 24%"}, {"frequency_cm-1": 254, "symmetry": "Eu (⊥ c)", "relative_intensity": 1, "raman_active": false, "kinetic_energy": "O 99%"}, {"frequency_cm-1": 278, "symmetry": "Eg", "relative_intensity": null, "raman_active": true, "kinetic_energy": "O 100%"}, {"frequency_cm-1": 332, "symmetry": "B2u", "relative_intensity": null, "raman_active": false, "kinetic_energy": "O 100%"}, {"frequency_cm-1": 354, "symmetry": "A2u (∥ c)", "relative_intensity": 30, "raman_active": false, "kinetic_energy": "O 58%, Ti 42%", "motion": "stretches Ti–O"}, {"frequency_cm-1": 470, "symmetry": "Eu (⊥ c)", "relative_intensity": 2, "raman_active": false, "kinetic_energy": "O 97%", "motion": "stretches Ti–O"}, {"frequency_cm-1": 476, "symmetry": "A2u (∥ c)", "relative_intensity": 2, "raman_active": false, "kinetic_energy": "O 78%, Ti 22%"}, {"frequency_cm-1": 519, "symmetry": "A1g", "relative_intensity": null, "raman_active": true, "kinetic_energy": "O 99%", "motion": "stretches Ti–O"}]}}, "structure": {"cell": {"a": 4.006, "c": 13.346}, "sites": [["Ba", "4e", 0, 0, 0.3554], ["Ti", "2a", 0, 0, 0], ["O", "4c", 0, 0.5, 0], ["O", "4e", 0, 0, 0.1478]], "relaxed_in": "r²SCAN", "starting_structure": "a calculated one from the Alexandria database"}, "ground_state": {"method": "r²SCAN", "program": "dft", "energy_above_hull_meV_per_atom": 15, "magnetic_order": "none"}, "notes_on_the_results": {"notes": ["The mode at 126i cm⁻¹ would give the strongest line if its frequency were real. No line or strength counts as a value, since the structure is unstable.", "The Born charges, as means over directions and each element's atoms, are 2.72 for Ba, 6.07 for Ti and −2.88 for O. A line's dipole needn't follow from the mean Born charges, since their principal values run from −5.25 to −1.57 for O.", "An imaginary frequency means that in r²SCAN the crystal would distort along that vibration. Moving the atoms along the vibration at 126i cm⁻¹ would lower the space group to Imm2 or Fmm2, or further, depending on how its components are combined.", "The remaining notes are on the crystal's structure and ground state.", "The crystal lies 15 meV per atom above another structure of this formula, a measured one (COD 2107242) in space group P2_1/c."]}, "run_times": {"this_property": ["r²SCAN DFPT Γ-point phonons, permittivity and Born charges with their ground state (7 atoms, 147 k-points, further k-points of its own for the field's response): 16 s on 16 vCPUs (AMD EPYC)."]}}